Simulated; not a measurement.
{"formula": "V3MoFe2", "space_group": "Cmmm", "property": "orbital make-up of the electronic states", "method": {"name": "r²SCAN, with Löwdin's projections of the states", "program": "our DFT code", "known_error": "In our tests on 61 crystals, our DFT code and VASP agreed within 0.05 eV on a centre and 1 point on a share nine times in ten, but another choice of orbitals often changes a share by 10 to 60% of itself, and typically moves a centre by 0.1 eV, or by 0.3 for an early metal's d and 0.7 for a metal's p."}, "notes": ["Our DFT code projects the states on free atoms' orbitals, made orthogonal by Löwdin's method, and our own script averages over energy, so counts and shares are approximate.", "A shell's centre is the mean energy of the middle 80% of its filled states, over all its element's atoms, and its marks are the means around their 10% and 90% points. Its count includes its share of the bonds, so a formally empty shell has one too.", "Energies are from the Fermi level, and states are counted down to −12 eV, or −17 for V 3d and Mo 4d. A shell may have gaps between its marks, so its centre is a mean and needn't be a level. Weight in a distant band can pull a mark far out, and the centre too.", "Densities of states are of both spins, and are converged to about 5%, except beside narrow peaks and in dips. Those at the Fermi level are averaged over about 0.1 eV, so beside a steep edge they take in its tail.", "The rest of the states lies in shells that aren't named, such as most elements' outer s, or in no orbital, as between the atoms. Most metals' empty p shells aren't projected on, so their neighbours' counts and shares take in part of that weight.", "The remaining notes are on the crystal's structure and ground state.", "r²SCAN puts the magnetic metals Cr, Fe and Co too low in energy beside many of their compounds, so one that has been made can seem unstable, most of all where that element is among its competing phases.", "r²SCAN can give a metal moments that are too large, or that the real one lacks, and can choose the wrong order."], "values": {"filled_shells": {"V 3d": {"electrons_per_atom": 3.9, "centre_eV": -2.15, "lower_mark_eV": -4.1, "upper_mark_eV": -0.6}, "Mo 4d": {"electrons_per_atom": 5.5, "centre_eV": -2.53, "lower_mark_eV": -4.3, "upper_mark_eV": -1.1}, "Fe 3d": {"electrons_per_atom": 6.7, "centre_eV": -2.95, "lower_mark_eV": -4.3, "upper_mark_eV": -1.2}}, "states_at_the_fermi_level_per_eV_per_atom": 0.7, "mean_states_per_eV_per_atom_in_ranges_from_the_fermi_level": {"−1.5 to 0 eV": 0.95, "−0.3 to 0 eV": 0.6, "0 to 0.3 eV": 0.76, "0 to 1.5 eV": 1.19}, "shares_at_the_fermi_level_percent": {"V 3d": 60, "Fe 3d": 20, "Mo 4d": 6, "the rest": 15}, "states_at_the_fermi_level_per_eV_per_atom_of_its_element": {"V 3d": 0.83, "Mo 4d": 0.24, "Fe 3d": 0.41}}, "structure": {"cell": {"a": 4.231, "b": 12.687, "c": 5.922}, "sites": [["V", "4k", 0, 0, 0.2552], ["V", "8n", 0, 0.3345, 0.2543], ["Mo", "4i", 0, 0.1635, 0], ["Fe", "2b", 0.5, 0, 0], ["Fe", "2c", 0.5, 0, 0.5], ["Fe", "4j", 0, 0.1665, 0.5]], "relaxed_in": "r²SCAN", "starting_structure": "a calculated one from the Alexandria database"}, "ground_state": {"method": "r²SCAN", "program": "our DFT code", "energy_above_hull_meV_per_atom": 46, "magnetic_order": "ferrimagnetic"}, "notes_on_the_results": {"notes": ["Within 1.5 eV of the Fermi level the density of states, per eV and atom and averaged over about 0.1 eV, is highest (1.63) at +1.35 eV. Within 1.5 eV of the Fermi level it is lowest (0.52) at −0.60 eV."]}, "run_times": {"this_property": ["Our DFT code, r²SCAN single point with density of states (12 atoms, 486 k-points, 2,816-point k-mesh for the density of states, spin-polarised): 1.8 min on 16 vCPUs (AMD EPYC)."]}}